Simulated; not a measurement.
{"formula": "Mg4GaAl", "space_group": "Amm2", "property": "relaxed structure and formation energy", "method": {"name": "r²SCAN", "program": "dft", "known_error": "On alloys and other crystals with few anions or none in our tests, it missed measured formation enthalpies by 0.05 eV per atom and volumes by 1.5% on average. Its competing phases and elements may have used any of our builds. Put on one zero, their energies agreed within 0.13 meV per atom in nine of ten, but about one magnetic run in fifty ended in another state."}, "notes": ["A learned potential took the relaxation's first steps, and DFT finished it. No distortion of lower symmetry was looked for, except any that an order of spins or orbitals brings, so the crystal may be unstable against one.", "The hull is built from a list of measured and predicted phases of these elements, in the same method. Most of those were relaxed by a learned potential and then loosely by DFT, which in a few left the potential's cell as it was.", "The states at the Fermi level are averaged over about 0.1 eV.", "A label such as Mg1 counts that element's sites, in the structure's order.", "The formation energy is relative to hcp Mg, α-Ga and fcc Al.", "Our list of phases has no other structure of this formula, so none was compared."], "values": {"formation_energy_eV_per_atom": -0.026, "energy_above_hull_meV_per_atom": 64, "cohesive_energy_eV_per_atom": 2.24, "band_gap_eV": 0.0, "states_at_fermi_level_per_eV_per_atom": 0.35, "unenhanced_sommerfeld_coefficient_mJ_per_K2_per_mol_of_atoms": 0.82, "density_g_per_cm3": 2.7, "volume_Å3_per_atom": 19.87, "magnetic_order": "none", "dimensions_of_bonding": 3, "is_polar": true, "nearest_neighbours_Å": {"Mg–Mg": 2.96, "Mg–Ga": 2.97, "Mg–Al": 2.98}, "neighbours": {"Mg1": "6 Mg (2 at 2.96, 2 at 3.08 and 2 at 3.11 Å), 2 Ga at 2.97 Å and 4 Al at 3.04 Å [cuboctahedron]", "Mg2": "2 Ga at 3.03 Å, 8 Mg (4 at 3.04, 2 at 3.06 and 2 at 3.11 Å) and 2 Al at 3.09 Å [cuboctahedron]", "Mg3": "6 Mg (2 at 2.96, 2 at 3.06 and 2 at 3.09 Å), 2 Al at 2.98 Å and 4 Ga at 3.04 Å [cuboctahedron]", "Mg4": "2 Al at 3.04 Å, 8 Mg (4 at 3.04, 2 at 3.08 and 2 at 3.09 Å) and 2 Ga at 3.08 Å [cuboctahedron]", "Ga": "10 Mg at 2.97 to 3.08 Å and 2 Al at 3.01 Å [cuboctahedron]", "Al": "10 Mg (2 at 2.98, 6 at 3.04 and 2 at 3.09 Å) and 2 Ga at 3.01 Å [cuboctahedron]"}, "lowest_mixture_of_other_formulas": [{"formula": "Mg5Ga2", "space_group": "Ibam", "share_of_atoms": 0.583, "formation_energy_eV_per_atom": -0.142, "structure_is_from": "the Materials Project"}, {"formula": "Mg3Al2", "space_group": "P4_132", "share_of_atoms": 0.417, "formation_energy_eV_per_atom": -0.018, "structure_is_from": "OQMD"}], "energy_above_that_mixture_meV_per_atom": 64}, "structure": {"cell": {"a": 4.313, "b": 4.286, "c": 12.899}, "sites": [["Mg", "2a", 0, 0, 0], ["Mg", "2a", 0, 0, 0.3255], ["Mg", "2b", 0.5, 0, 0.1572], ["Mg", "2b", 0.5, 0, 0.83], ["Ga", "2a", 0, 0, 0.659], ["Al", "2b", 0.5, 0, 0.4966]], "relaxed_in": "r²SCAN", "before_relaxation": {"source": "a calculated one from the Alexandria database", "space_group": "Pm", "cell": {"a": 4.348, "b": 4.31, "c": 6.847, "beta": 107.77}, "sites": [["Mg", "1a", 0, 0, 0], ["Mg", "1a", 0.3323, 0, 0.6553], ["Mg", "1b", 0.1623, 0.5, 0.3173], ["Mg", "1b", 0.8333, 0.5, 0.6619], ["Ga", "1a", 0.6621, 0, 0.3202], ["Al", "1b", 0.4995, 0.5, 0.9953]]}}, "notes_on_the_results": {"notes": ["The crystal's relaxation began in space group Pm with 6 atoms in the primitive cell, and ended within 0.03 Å of the higher symmetry of space group Amm2.", "No moments survive from a start with parallel spins."]}, "run_times": {"relaxation_and_ground_state": ["The learned potential PET-MAD, first guess at the structure, which DFT may not use (6 atoms): 16 s on 4 vCPUs (AMD EPYC).", "r²SCAN single point, 4 runs (6 atoms): from 8 s (256 k-points, light settings) to 14 s (256 k-points, spin-polarised, light settings) on 4 vCPUs (AMD EPYC), summing to 49 s.", "r²SCAN relaxation, 2 runs (6 atoms): 11 s (756 k-points, 5 steps) and 13 s (288 k-points, 6 steps) on 16 vCPUs (AMD EPYC).", "r²SCAN single point with band energies (6 atoms, 378 k-points, bands at 301 k-points): 9 s on 16 vCPUs (AMD EPYC).", "Together these used 13 vCPU-minutes."]}}